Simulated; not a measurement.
{"formula": "NaAu3HfTe4", "space_group": "P-43m", "property": "orbital make-up of the electronic states", "method": {"name": "r²SCAN+rVV10, with Löwdin's projections of the states", "program": "our DFT code", "known_error": "In our tests on 61 crystals, our DFT code and VASP agreed within 0.05 eV on a centre and 1 point on a share nine times in ten, but another choice of orbitals often changes a share by 10 to 60% of itself, and typically moves a centre by 0.1 eV, or by 0.3 for an early metal's d and 0.7 for a metal's p."}, "notes": ["Our DFT code projects the states on free atoms' orbitals, made orthogonal by Löwdin's method, and our own script averages over energy, so counts and shares are approximate.", "A shell's centre is the mean energy of the middle 80% of its filled states, over all its element's atoms, and its marks are the means around their 10% and 90% points. Its count includes its share of the bonds, so a formally empty shell has one too.", "Energies are from the valence-band top, and states are counted down to −12 eV, or −17 for Hf 5d, Te 5s and Te 5p. A shell may have gaps between its marks, so its centre is a mean and needn't be a level. Weight in a distant band can pull a mark far out, and the centre too.", "The shares of the highest filled and the lowest empty state are means over any states that are degenerate with them. Those within 0.3 eV can differ, since a flatter band nearby can outweigh that state.", "These states are calculated without spin–orbit coupling, which would split Au 5d, Hf 5d and Te 5p.", "The remaining notes are on the crystal's structure and ground state.", "Without spin–orbit coupling, a narrow gap in r²SCAN+rVV10 of a compound of Sb, Te, Hg or Tl can be too wide as well as too narrow."], "caution": "Some of these results are doubtful; see the notes after them.", "structure": {"cell": {"a": 6.491}, "sites": [["Na", "1a", 0, 0, 0], ["Au", "3c", 0, 0.5, 0.5], ["Hf", "1b", 0.5, 0.5, 0.5], ["Te", "4e", 0.2577, 0.2577, 0.2577]], "relaxed_in": "r²SCAN+rVV10", "starting_structure": "a calculated one from the Open Quantum Materials Database"}, "values": {"filled_shells": {"Au 5d": {"electrons_per_atom": 9.8, "centre_eV": -3.93, "lower_mark_eV": -5.1, "upper_mark_eV": -1.9}, "Hf 5d": {"electrons_per_atom": 3.1, "centre_eV": -2.77, "lower_mark_eV": null, "upper_mark_eV": -0.9}, "Te 5s": {"electrons_per_atom": 1.8, "centre_eV": -11.61, "lower_mark_eV": -12.0, "upper_mark_eV": -7.8}, "Te 5p": {"electrons_per_atom": 4.5, "centre_eV": -3.04, "lower_mark_eV": -5.3, "upper_mark_eV": -0.6}}, "shares_within_0.3_eV_of_the_valence_band_top_percent": {"Te 5p": 62, "Au 5d": 25, "Hf 5d": 8, "the rest": 4}, "shares_within_0.3_eV_of_the_conduction_band_bottom_percent": {"Te 5s": 20, "Te 5p": 10, "Hf 5d": 8, "Au 5d": 2, "the rest": 59}, "shares_of_the_highest_filled_state_percent": {"Te 5p": 72, "Au 5d": 24, "the rest": 4}, "shares_of_the_lowest_empty_state_percent": {"Te 5s": 24, "Te 5p": 7, "Au 5d": 2, "the rest": 67}}, "ground_state": {"method": "r²SCAN+rVV10", "program": "our DFT code", "energy_above_hull_meV_per_atom": 103, "magnetic_order": "none"}, "notes_on_the_results": {"notes": ["Part of Hf 5d lies far down, among the s bands, which pull its lower mark down to −7.9 eV, so that isn't given as a value.", "The rest of the states lies in shells that aren't named, such as most elements' outer s, or in no orbital, as between the atoms. At the conduction-band bottom it is so large that the named shells are a poor description. Most metals' empty p shells aren't projected on, so their neighbours' counts and shares take in part of that weight."]}, "run_times": {"this_property": ["Our DFT code, r²SCAN+rVV10 single point with density of states (9 atoms, 5×5×5 k-mesh, 9×9×9 k-mesh for the density of states): 25 s on 16 vCPUs (Intel Xeon)."]}}